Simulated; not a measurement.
{"formula": "KNaHgTe2", "space_group": "I-4m2", "property": "relaxed structure and formation energy", "method": {"name": "r²SCAN+rVV10", "program": "dft"}, "notes": ["A learned potential took the relaxation's first steps, and DFT finished it. No distortion of lower symmetry was looked for, except any that an order of spins or orbitals brings, so the crystal may be unstable against one.", "The values with spin–orbit coupling rest on a further run, with no atom moved. All the others leave it out.", "The hull is built from a list of measured and predicted phases of these elements, in the same method. Most of those were relaxed by a learned potential and then loosely by DFT, which in a few left the potential's cell as it was.", "Its two gaps alone don't show whether spin–orbit coupling has inverted the bands.", "Without spin–orbit coupling, a narrow gap in r²SCAN+rVV10 of a compound of Sb, Te, Hg or Tl can be too wide as well as too narrow.", "With spin–orbit coupling a gap in r²SCAN+rVV10 is usually too narrow, unless the bands are inverted, so it needn't be nearer the real one than the gap without."], "caution": "Some of these results are doubtful; see the notes after them.", "values": {"formation_energy_eV_per_atom": -0.796, "energy_above_hull_meV_per_atom": 21, "cohesive_energy_eV_per_atom": 2.36, "band_gap_eV": 0.57, "gap_is_direct": true, "least_direct_gap_eV": 0.57, "density_g_per_cm3": 5.28, "volume_Å3_per_atom": 32.57, "magnetic_order": "none", "formation_energy_with_spin_orbit_eV_per_atom": -0.801, "band_gap_with_spin_orbit_eV": 0.45, "least_direct_gap_with_spin_orbit_eV": 0.45, "dimensions_of_bonding": 3, "is_polar": false, "nearest_neighbours_Å": {"Hg–Te": 2.96, "Na–Te": 2.96, "K–Te": 3.82}, "neighbours": {"K": "8 Te at 3.82 Å [KTe₈ cube]", "Na": "4 Te at 2.96 Å and 4 Hg at 3.28 Å [NaTe₄ tetrahedron, angles 103 to 113°]", "Hg": "4 Te at 2.96 Å and 4 Na at 3.28 Å [HgTe₄ tetrahedron, angles 103 to 113°]", "Te": "2 Na at 2.96 Å, 2 Hg at 2.96 Å and 4 K at 3.82 Å"}, "lowest_mixture_of_other_formulas": [{"formula": "K2Hg3Te4", "space_group": "Pbcn", "share_of_atoms": 0.45, "formation_energy_eV_per_atom": -0.582, "structure_is_by_analogy": true}, {"formula": "Na2Te", "space_group": "Fm-3m", "share_of_atoms": 0.3, "formation_energy_eV_per_atom": -1.104, "structure_is_from": "the Materials Project"}, {"formula": "K2HgTe2", "space_group": "Ibam", "share_of_atoms": 0.25, "formation_energy_eV_per_atom": -0.884, "structure_is_by_analogy": true}], "energy_above_that_mixture_meV_per_atom": 19}, "structure": {"cell": {"a": 4.639, "c": 15.137}, "sites": [["K", "2a", 0, 0, 0], ["Na", "2c", 0, 0.5, 0.25], ["Hg", "2d", 0, 0.5, 0.75], ["Te", "4e", 0, 0, 0.3712]], "relaxed_in": "r²SCAN+rVV10", "before_relaxation": {"source": "a calculated one from the Alexandria database", "space_group": "I-4m2", "cell": {"a": 4.746, "c": 15.216}, "sites": [["K", "2a", 0, 0, 0], ["Na", "2c", 0, 0.5, 0.25], ["Hg", "2d", 0, 0.5, 0.75], ["Te", "4e", 0, 0, 0.3713]]}}, "notes_on_the_results": {"notes": ["With a gap as narrow as this crystal's, r²SCAN+rVV10 can put the wrong valley lowest, as it does in Ge.", "Through its 4 Te, Na shares edges with 4 Hg, and corners with 4 Na (Na–Te–Na 103°). Through its 4 Te, Hg shares edges with 4 Na, and corners with 4 Hg (Hg–Te–Hg 103°). That count leaves out K.", "The formation energy is relative to bcc K, bcc Na, solid Hg and trigonal Te.", "The crystal lies 21 meV per atom above another structure of this formula, one from our own calculations in space group Cm. That structure has a formation energy of −0.817 eV per atom and 34.2 Å³ per atom, and is listed with 15 atoms in its primitive cell. On its own mesh of k-points, that structure's gap is 1.1 eV in r²SCAN+rVV10.", "No moments survive from a start with parallel spins.", "The band gap is direct, at Γ."], "on_the_method": {"known_error": "On compounds with a large volume per atom in our tests, it missed measured formation enthalpies by 0.06 eV per atom and volumes by 1.7% on average. Its competing phases and elements may have used any of our builds. Put on one zero, their energies agreed within 0.13 meV per atom in nine of ten, but about one magnetic run in fifty ended in another state."}}, "run_times": {"relaxation_and_ground_state": ["The learned potential PET-MAD, first guess at the structure, which DFT may not use (5 atoms): 11 s on 4 vCPUs (AMD EPYC).", "r²SCAN+rVV10 single point, 4 runs (5 atoms): from 10 s (72 k-points) to 19 s (75 k-points, spin-polarised) on 4 vCPUs (Intel Xeon), summing to 56 s.", "r²SCAN+rVV10 relaxation (5 atoms, 147 k-points, 5 steps): 15 s on 4 vCPUs (Intel Xeon).", "r²SCAN+rVV10 single point with band energies, 2 runs (5 atoms, 147 k-points): 17 s (bands at 3 k-points) and 22 s (bands at 87 k-points) on 4 vCPUs (Intel Xeon).", "r²SCAN+rVV10+SOC single point with band energies (5 atoms, 72 k-points, bands at 9 k-points): 25 s on 4 vCPUs (Intel Xeon).", "r²SCAN+rVV10+SOC single point with band energies (5 atoms, 72 k-points, with a search for the band edges over many further k-points): 12 s on 16 vCPUs (Intel Xeon).", "Together these used 13 vCPU-minutes."]}}